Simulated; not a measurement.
{"formula": "Ca2NiPd4Ge3", "space_group": "P-4m2", "property": "plasma frequency and Fermi velocity", "method": {"name": "r²SCAN", "program": "The DFT code and BoltzTraP2 26.3.1", "known_error": "In our tests on 28 metals, its plasma frequencies missed the measured ones by 13% in the median and were mostly too high, most of all in the magnets Fe and FeSn, at 1.7 and 2.6 times the measured."}, "notes": ["BoltzTraP2 interpolated the bands from 952 irreducible k-points. The sums over the Fermi surface are at 300 K, without spin–orbit coupling. The plasma frequency is Drude's, unscreened. All electrons are taken to have one mean free path λ, which isn't calculated. Correlations that make electrons heavier are left out.", "These are the figures of the magnetic order that is given, and can change much with that order."], "caution": "The crystal's structure or ground state is in some doubt; see the notes after the results.", "values": {"plasma_frequency_eV": 4.15, "rms_fermi_velocity_1e5_m_per_s": 4.47, "resistivity_times_mean_free_path_1e-16_ohm_m2": 13.3, "lowest_plasma_frequency_eV": 2.7, "highest_plasma_frequency_eV": 4.71, "resistivity_times_mean_free_path_along_best_axis_1e-16_ohm_m2": 10.5, "resistivity_times_mean_free_path_along_worst_axis_1e-16_ohm_m2": 28.4}, "structure": {"cell": {"a": 4.135, "c": 10.562}, "sites": [["Ca", "2g", 0, 0.5, 0.241], ["Ni", "1a", 0, 0, 0], ["Pd", "1c", 0.5, 0.5, 0.5], ["Pd", "1d", 0, 0, 0.5], ["Pd", "2g", 0, 0.5, 0.8649], ["Ge", "1b", 0.5, 0.5, 0], ["Ge", "2g", 0, 0.5, 0.6345]], "relaxed_in": "r²SCAN", "starting_structure": "a calculated one from the Alexandria database"}, "ground_state": {"method": "r²SCAN", "program": "dft", "energy_above_hull_meV_per_atom": 98, "magnetic_order": "antiferromagnetic", "kind_of_order_is_decided_in_this_method": false}, "notes_on_the_results": {"notes": ["The plasma frequency is 4.71 eV in the ab plane and 2.70 along c, with a root mean square of 4.15. On their own k-mesh, these sums have 0.59 states per eV and atom at the Fermi level.", "The resistivity times λ is 10.5 × 10⁻¹⁶ Ω m² in the ab plane and 28.4 along c, with a harmonic mean of 13.3.", "The remaining notes are on the crystal's structure and ground state.", "The magnetic order is undecided, since the lowest states are too close to rank with confidence. Only some starts reach its moments, and DFT often gives such a metal moments that the real one lacks, so this one's may not be real."]}, "run_times": {"this_property": ["r²SCAN single point with band energies, 12 runs (20 atoms, 288 k-points, spin-polarised): from 2.0 min (bands at 40 k-points) to 8.6 min (bands at 318 k-points) on 16 vCPUs (Intel Xeon), summing to 69 min.", "BoltzTraP2, band interpolation and Boltzmann transport, 5 runs (20 atoms, 32 bands): from 7 s (77 irreducible k-points) to 14 s (952 irreducible k-points) on 4 vCPUs, summing to 45 s.", "Together these used 19 vCPU-hours."]}}